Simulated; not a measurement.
{"formula": "Mg3Cu4Al2", "space_group": "C2/m", "property": "optical response and colour of a metal", "method": {"name": "r²SCAN", "program": "dft", "known_error": "In our tests on 21 metals, its reflectance near 633 nm missed the measured one by 4 percentage points in the median, but by 19 to 28 in copper, TiN and AuAl₂, and in an earlier test by 38 in VN."}, "notes": ["The spectrum is that of independent particles, without local fields or spin–orbit coupling. The free electrons' damping isn't calculated, but taken as 0.1 eV. The transitions between bands are smeared by 0.1 eV, and their lifetimes, which would smooth peaks and dips, are left out.", "A reflectance is a flat surface's at normal incidence, and the colour is that of its mirror reflection in daylight. They and ε are means over polarisations. The film is free-standing and has that mean ε, and the sunlight is AM1.5G. The sphere is far smaller than the wavelength, and a value for a range is a mean over photon energy.", "r²SCAN puts the filled d bands of Cu too high, so any transitions from them begin too low, in a true metal by some tenths of an eV.", "The lowest plasmon is taken as the first energy at which ε₁ rises through zero with an ε₂ under 2, or under 5 if that zero is sharp. The strongest peak of energy loss can lie far higher. Over 8 eV ε₁ often grazes zero, so the plasmon can be many eV wide, and another zero could have counted. Its energy hasn't been tested against measurement."], "caution": "The crystal's structure or ground state is in some doubt; see the notes after the results.", "values": {"unscreened_plasma_energy_of_free_electrons_eV": 4.9, "least_unscreened_plasma_energy_over_polarisations_eV": 4.68, "polarisation_of_plasmon_and_onset": "none, as they are those of the mean ε", "lowest_plasmon_eV": 13.53, "interband_onset_eV": null, "reflectance_percent": {"450 nm": 67, "550 nm": 70, "633 nm": 70, "650 nm": 70}, "permittivity_at_633_nm": {"ε1": -15, "ε2": 26}, "interband_ε2": {"0.5 eV": 83, "0.75 eV": 69, "1 eV": 67, "1.25 eV": 39, "1.5 eV": 32, "2 eV": 25, "3 eV": 12, "5 eV": 4.2}, "plasmonic_quality_−ε1/ε2_at_633_nm": 0.57, "colour_CIELAB": {"L*": 87, "a*": 0, "b*": 2, "C*": 2}, "sunlight_absorbed_by_an_opaque_piece_percent": 28, "daylight_through_a_10_nm_film_percent": 18, "width_of_hyperbolic_range_eV": 0.0, "absorption_of_a_small_sphere_in_water_um2_per_um3": {"400 to 700 nm": 13, "700 to 1350 nm": 3.3}, "mean_interband_ε2_from_800_to_2500_nm": 56}, "structure": {"cell": {"a": 8.721, "b": 5.057, "c": 12.195, "beta": 90.6}, "sites": [["Mg", "4i", 0.1633, 0, 0.2175], ["Mg", "4i", 0.1661, 0, 0.46], ["Mg", "4i", 0.4939, 0, 0.1298], ["Cu", "4e", 0.25, 0.25, 0], ["Cu", "4i", 0.3362, 0, 0.6635], ["Cu", "8j", 0.0853, 0.2497, 0.6648], ["Al", "2a", 0, 0, 0], ["Al", "2d", 0, 0.5, 0.5], ["Al", "4i", 0.1772, 0, 0.8276]], "relaxed_in": "r²SCAN", "starting_structure": "a calculated one from the Materials Project"}, "ground_state": {"method": "r²SCAN", "program": "dft", "energy_above_hull_meV_per_atom": 0, "magnetic_order": "none"}, "notes_on_the_results": {"notes": ["The free electrons' plasma energy is 4.90 eV (5.2 along c, 4.8 along b and 4.7 along a). With the transitions between bands, the lowest plasmon lies at 13.53 eV, where the mean ε₁ rises through zero and ε₂, with the free electrons' part, is 0.69.", "The mean ε₂ of the transitions between bands is already over 1 at 0.3 eV, the lowest energy that is looked at, so no onset is given. A clear window, in which it stays under 1 just above the plasmon, is looked for only where the plasmon lies under 5 eV.", "The absorption of a small sphere of it in water has no strong, clear peak between 0.5 and 5 eV, but rises to 124 μm² per μm³ by 5 eV. The sphere's plasmon needs ε₁ near −3.5 and a small ε₂.", "The remaining notes are on the crystal's structure and ground state.", "Learned potentials relaxed some other structures of this formula and put them higher, and DFT didn't calculate them, so one may still be lower."]}, "run_times": {"this_property": ["r²SCAN single point with independent-particle optics (18 atoms, 243 k-points, 196 bands, k·p interpolation between the k-points): 48 s on 16 vCPUs (AMD EPYC)."]}}